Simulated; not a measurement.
{"material": "MnSb on β-Ga₂O₃(100)", "family": "contacts to zinc oxide and gallium oxide", "design": {"semiconductor": "beta-Ga2O3", "face": "(100)", "contact": "MnSb"}, "method": "Our DFT code. The contact is strained by up to 7% to fit the semiconductor's face, in up to eight orientations. For each, the learned potential PET-MAD searches where the two crystals end and how their outer atoms lie. Cells are ranked by its interface energy plus its energy for straining 1 nm of the contact. The lowest four, of those within 0.4 J/m² of the lowest, are relaxed in r²SCAN with PAW at 480 eV. Each alternates semiconductor and contact, with no vacuum and two interfaces, which are searched separately. Unless the face is polar, its barrier is the mean of the two. The electrostatic potential in the semiconductor's middle places the bulk's HSE06 band edges against r²SCAN's Fermi level, and the result is the mean over the cells. A cell's k-mesh is shifted to leave out the zone's centre and its other high-symmetry points, so that r²SCAN's narrow gap holds the Fermi level back less. VASP supplied the edges' small steps from the k-mesh to the true extrema, and the valence edge's rise by spin–orbit coupling.", "check_against_measurements": {"summary": "This method failed its comparison with measurements on such contacts. Against published electron barriers of 28 contacts on ZnO and β-Ga₂O₃, it was 0.57 eV off (root mean square), and 0.28 eV too low on average. The difference between two contacts was 0.75 eV off, which is worse than the 0.25 eV of predicting none, as it makes barriers vary with the metal far more than measured ones do. Compounds and interface energies are unchecked. That comparison came before the search was made to favour stoichiometric faces, and a rerun of most of its cases was still worse than predicting none. The calculated gaps of ZnO and β-Ga₂O₃ are only 2.50 and 4.19 eV, against a measured 3.35 (as quoted in Allen's thesis, University of Canterbury, 2008) and 4.88 (as quoted by Mock et al., Physical Review B 96, 245205, 2017), so hole barriers are probably too low. So these values are this method's, and aren't known to be a real contact's.", "properties": {}}, "no_result": "1 of its 1 cells gave no result, as their electrons didn't reach self-consistency, their distances or energies were impossible, or their runs were lost.", "run_times": ["structure search with the learned potential PET-MAD, 2 runs (208 to 216 atoms): 1,044 to 1,402 s each on 16 vCPUs (AMD EPYC)."]}